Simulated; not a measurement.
{"formula": "AgMnP2O7", "space_group": "P2_1/c", "property": "band gap and magnetic moments under pressure", "method": {"name": "r²SCAN+U (U = 1.7 eV on Mn), from cells of slightly less and more volume with the shape and atoms relaxed, at 0 K", "program": "dft", "known_error": "In our tests of r²SCAN on nine mostly stiff crystals without moments, the gap's dE/d ln V was on average 1.0 eV from the measured one and its dE/dP 7 meV per GPa, though a soft crystal's error per GPa can be many times that, and those tests say nothing of a magnet's slopes."}, "notes": ["The remaining notes are on the crystal's structure and ground state.", "In our tests on oxides, the gap in r²SCAN with a U missed measured ones by 0.5 eV on average, and was about as often too wide as too narrow.", "r²SCAN+U can choose the wrong magnetic order, or give one to a crystal that really has none."], "caution": "Some of these results are doubtful; see the notes after them.", "structure": {"cell": {"a": 7.321, "b": 8.099, "c": 9.642, "beta": 113.3}, "sites": [["Ag", "4e", 0.2103, 0.025, 0.1903], ["Mn", "4e", 0.2374, 0.0069, 0.7485], ["P", "4e", 0.1719, 0.7055, 0.9605], ["P", "4e", 0.4226, 0.2392, 0.0379], ["O", "4e", 0.0419, 0.5775, 0.8505], ["O", "4e", 0.1276, 0.6163, 0.4108], ["O", "4e", 0.1844, 0.6865, 0.122], ["O", "4e", 0.2942, 0.199, 0.8731], ["O", "4e", 0.3183, 0.143, 0.6002], ["O", "4e", 0.3867, 0.6629, 0.9609], ["O", "4e", 0.4947, 0.0823, 0.1345]], "relaxed_in": "r²SCAN+U (U = 1.7 eV on Mn)", "starting_structure": "a guess, made by putting other elements into another crystal's structure, and relaxing or resizing it with learned potentials"}, "values": {"gap_slope_with_pressure_meV_per_GPa": null, "gap_slope_with_log_volume_eV": null, "least_direct_gap_slope_with_log_volume_eV": null, "log_moment_slope_with_log_volume": 0.09, "hydrostatic_bulk_modulus_GPa": 75.8}, "ground_state": {"method": "r²SCAN+U", "program": "dft", "energy_above_hull_meV_per_atom": 0, "band_gap_eV": 1.25, "magnetic_order": "ferromagnetic", "kind_of_order_is_decided_in_this_method": false}, "notes_on_the_results": {"notes": ["With 2% less and more volume (steps of 0.02 in ln V), and the shape and atoms relaxed, in the same magnetic order, the pressure changes by +1.56 and −1.48 GPa, which is a bulk modulus of 75.8 GPa. Each 1% of volume changes a by 0.25%, b by 0.55% and c by 0.13%, and the angles too.", "The r²SCAN+U gap changes by +22 meV when squeezed and by −10 meV when stretched. Those make no single slope. The squeezed side alone gives a dE/d ln V of −1.12 eV and the stretched side −0.50, and neither counts as a result.", "The least direct gap changes by +28 meV when squeezed and by −17 meV when stretched. Those make no single slope. The squeezed side alone gives a dE/d ln V of −1.42 eV and the stretched side −0.87, and neither counts as a result.", "The integral of the spin density's size, which is 0.39 μB per atom, changes by −0.16% when squeezed and by +0.21% when stretched, so d ln m/d ln V is 0.09. The net moment doesn't change.", "The remaining notes are on the crystal's structure and ground state.", "The magnetic order is undecided, since the lowest states are too close to rank with confidence.", "The gap depends on the order: in r²SCAN+U and on the same k-points, another state, with opposed spins and no net moment, has a gap that is 0.15 eV wider."]}, "run_times": {"this_property": ["r²SCAN+U relaxation in a fixed cell, 9 runs (44 atoms, 72 k-points, spin-polarised): from 70 s to 4.9 min (both of those: 5 steps) on 16 vCPUs, summing to 29 min.", "r²SCAN+U single point with band energies, 3 runs (44 atoms, 72 k-points, spin-polarised): from 52 s (bands at 49 k-points) to 59 s (bands at 50 k-points) on 16 vCPUs (AMD EPYC), summing to 2.8 min.", "Together these used 8.4 vCPU-hours."]}}